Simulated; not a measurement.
{"formula": "CsLi2TlBr6", "space_group": "P1", "property": "band gap", "method": {"name": "HSE06, without phonons or spin–orbit coupling, but for the values that name the coupling", "program": "dft", "known_error": "In our tests on 150 semiconductors to which it gave 1 to 4 eV, HSE06 missed the measured gap by 0.3 eV on average, and was up to about 1 eV too narrow in ionic ones."}, "notes": ["The change that spin–orbit coupling makes to the gap is from HSE06 made self-consistent with it.", "In our tests on 16 gaps under 4 eV, HSE06 with the coupling was 0.2 eV narrower than measured on average, and it can be 1 eV narrower in an ionic crystal.", "Coordinates of k are in the reciprocal axes of the conventional cell."], "caution": "The crystal's structure or ground state is in some doubt; see the notes after the results.", "structure": {"cell": {"a": 6.898, "b": 6.867, "c": 7.34, "alpha": 98.6, "beta": 98.83, "gamma": 109.79}, "sites": [["Cs", "1a", 0, 0, 0], ["Li", "1a", 0.6047, 0.1163, 0.5171], ["Li", "1a", 0.5665, 0.5639, 0.3292], ["Tl", "1a", 0.1158, 0.6094, 0.5189], ["Br", "1a", 0.3323, 0.3353, 0.4954], ["Br", "1a", 0.324, 0.7664, 0.2451], ["Br", "1a", 0.4361, 0.9254, 0.7795], ["Br", "1a", 0.7623, 0.3189, 0.2402], ["Br", "1a", 0.9108, 0.4339, 0.7741], ["Br", "1a", 0.8826, 0.8761, 0.4855]], "relaxed_in": "r²SCAN+rVV10", "starting_structure": "a calculated one from the Alexandria database"}, "values": {"band_gap_eV": 2.45, "gap_type": "indirect, but nearly direct", "valence_top_at": "zone-boundary point k = (0, 0.5, 0)", "conduction_bottom_at": "Γ", "least_direct_gap_eV": 2.46, "least_direct_gap_at": "Γ", "band_gap_with_spin_orbit_eV": 2.37, "gap_type_with_spin_orbit": "direct, or nearly so", "least_direct_gap_with_spin_orbit_eV": 2.37}, "ground_state": {"method": "r²SCAN+rVV10", "program": "dft", "energy_above_hull_meV_per_atom": 47, "band_gap_eV": 1.8, "band_gap_with_spin_orbit_eV": 1.73, "magnetic_order": "none"}, "notes_on_the_results": {"notes": ["The remaining notes are on the crystal's structure and ground state.", "The crystal's relaxation moved far from the starting structure."]}, "run_times": {"this_property": ["HSE06 single point with band energies, 2 runs (10 atoms): 16 s (18 k-points, bands at 1 k-point) and 22 s (36 k-points, bands at 7 k-points) on 16 vCPUs (Intel Xeon).", "HSE06+SOC single point with band energies (10 atoms, 18 k-points, bands at 1 k-point): 47 s on 16 vCPUs (Intel Xeon).", "Together these used 23 vCPU-minutes."]}}